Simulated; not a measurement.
{"formula": "CaPd5P2", "space_group": "Immm", "property": "pair of antisites", "of": {"defect": "Ca and Pd on each other's sites", "ends_as": "another defect, in which an exchanged atom lies far from the site that it was given", "charge": 0}, "method": {"name": "r²SCAN supercell, relaxed in a fixed cell", "program": "dft", "known_error": "It wasn't checked against measurement; in our tests larger cells changed it by up to 0.52 eV, and may change it by more where the two atoms aren't neighbours or leave their sites."}, "notes": ["Two nearby atoms of unlike elements, from among Ca and Pd, were exchanged in a supercell of 64 atoms that repeats every 10.7 Å, and all atoms were relaxed in the fixed cell.", "An element's sites are numbered in the order in which the structure lists them."], "structure": {"cell": {"a": 4.043, "b": 6.951, "c": 9.356}, "sites": [["Ca", "2a", 0, 0, 0], ["Pd", "2d", 0.5, 0, 0.5], ["Pd", "8l", 0, 0.198, 0.3452], ["P", "4j", 0.5, 0, 0.2525]], "relaxed_in": "r²SCAN", "starting_structure": "a calculated one from the Open Quantum Materials Database"}, "values": {"energy_to_exchange_two_nearby_atoms_eV": 2.28}, "ground_state": {"method": "r²SCAN", "program": "dft", "energy_above_hull_meV_per_atom": 47, "magnetic_order": "none"}, "notes_on_the_results": {"notes": ["The cheapest pair is Ca–Pd2 (3.25 Å), whose exchange takes 2.28 eV.", "The exchanged Ca ends 1.3 Å from the site that it was given, so the energy is that of what the swap turns into, and not of a plain pair of antisites. The distances that shorten by 0.4 Å or more, to under 3.6 Å, are 1 Ca–Pd from 3.25 to 2.81 Å, 2 Ca–Pd from 3.49 to 3.06 Å, 1 Pd–Pd from 3.25 to 2.74 Å, 2 P–Pd from 3.11 to 2.48 Å, 1 Ca–Pd from 4.04 to 3.22 Å, 1 Pd–Pd from 3.51 to 2.90 Å and 4 more, which may include new bonds. In all, 1 Pd and 1 Ca move by 0.8 to 1.3 Å.", "One Ca lies 6.2 Å away, about as far as the supercell reaches, yet its bond to one Pd, which is 5.1 Å from the defect, goes from 3.25 to 3.38 Å. So the distortion may be that of the defect and its copies together, and a lone one's may differ. A learned potential (PET-OMat) gave DFT its first guesses, and found no other low minimum by pushing the atoms around this pair, leaving aside any in which it goes back. Also relaxed: Ca–Pd1 (3.48 Å), 0.48 eV higher; Ca–Pd2 (3.51 Å) from a pushed guess, 0.67 eV higher; Ca–Pd2 (3.51 Å) from its first guess, 0.70 eV higher. That comparison is only on the relaxation's coarser k-points."]}, "run_times": {"this_property": ["The learned potential PET-OMat, relaxations of a supercell with an antisite pair (64 atoms, 3 defect positions): 79 s on 16 vCPUs (AMD EPYC).", "r²SCAN relaxation in a fixed cell, 5 runs (64 atoms, 16 k-points): from 66 s (7 steps) to 1.9 min (6 steps) on 16 vCPUs, summing to 7.3 min.", "r²SCAN single point, 10 runs: from 26 s (8 atoms, 1,176 k-points) to 5.5 min (64 atoms, 147 k-points) on 16 vCPUs, summing to 20 min.", "r²SCAN single point (8 atoms, 128 k-points): 21 s on 4 vCPUs (Intel Xeon).", "Together these used 7.6 vCPU-hours.", "Its runs, timed or not, include those on the perfect crystal."]}}